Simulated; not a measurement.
{"formula": "HfCo4Sn6", "space_group": "I-42m", "property": "Bader charges", "method": {"name": "r²SCAN, with Bader's analysis of the density", "program": "our DFT code", "known_error": "In our tests on over 100 crystals, our DFT code's and VASP's mean charges of an element differed by 0.01 e in the median, and by about 0.3 e at most, in perchlorates, where our DFT code's match a calculation with all the electrons."}, "notes": ["Sites are numbered by element in the order of the structure's list, and are given only where an element's atoms differ by 0.05 e or more.", "A Bader charge is not an oxidation state: in a salt it's usually smaller, and in an alloy it also counts how the atoms share the space.", "Our own script averages the atoms' charges, and gives any maximum of the density on a bond between two like atoms of a non-metal or metalloid to those atoms.", "Electrons between the atoms, as in an electride, count as an atom's unless the density has a maximum there.", "The values leave out spin–orbit coupling.", "The remaining notes are on the crystal's structure and ground state.", "r²SCAN puts the magnetic metals Cr, Fe and Co too low in energy beside many of their compounds, so one that has been made can seem unstable, most of all where that element is among its competing phases. r²SCAN puts grey tin, the reference for Sn, about 0.1 eV per atom too far below white tin, the metal (against the real difference in Mehl et al., arXiv:2010.07168). So a metal's formation energy can be about 0.1 eV too high for each Sn atom, as our fit to measured intermetallics also finds, with a wide scatter. That changes its energy above the hull only where elemental Sn is a competing phase."], "caution": "The crystal's structure or ground state is in some doubt; see the notes after the results.", "values": {"mean_charges_e": {"Hf": 1.49, "Co": -0.56, "Sn": 0.12}, "charges_of_unlike_sites_e": {"Sn1": 0.19, "Sn2": 0.09}, "mean_basin_volumes_Å3": {"Hf": 16.7, "Co": 14.2, "Sn": 21.3}}, "structure": {"cell": {"a": 6.57, "c": 9.32}, "sites": [["Hf", "2a", 0, 0, 0], ["Co", "8i", 0.1847, 0.1847, 0.4316], ["Sn", "4c", 0, 0.5, 0], ["Sn", "8i", 0.1623, 0.1623, 0.7124]], "relaxed_in": "r²SCAN", "starting_structure": "a calculated one from the Alexandria database"}, "ground_state": {"method": "r²SCAN", "program": "our DFT code", "energy_above_hull_meV_per_atom": 165, "magnetic_order": "ferromagnetic", "kind_of_order_is_decided_in_this_method": false}, "notes_on_the_results": {"notes": ["The remaining notes are on the crystal's structure and ground state.", "The magnetic order is undecided, since the lowest states are too close to rank with confidence. DFT often gives a metal weak moments that the real one lacks, so this one's may not be real."]}, "run_times": {"this_property": ["Our DFT code, r²SCAN single point with Bader charges (11 atoms, 432 k-points, spin-polarised): 59 s on 16 vCPUs (AMD EPYC)."]}}